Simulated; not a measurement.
{"material": "Pm-3m ScAl₃(111) on Fd-3m LiGa(111)", "family": "joints between two conductors", "design": {"substrate": "LiGa", "film": "ScAl3", "fit": 1}, "method": "One abrupt interface between two stoichiometric slabs in vacuum, at 0 K, with the film strained to the substrate. Indices are on the axes of each space group's standard setting. Each crystal was relaxed beforehand in r²SCAN+rVV10 in VASP. The learned potential PET-MAD ranked its faces and endings, and with D3 chose the arrangement, and but for magnetic metals and some other magnets set the film's thinning and inner displacements and each slab's far face, which DFT holds as they are. r²SCAN+rVV10 in our DFT code (PAW, 480 eV, dipole correction) relaxed up to 6 Å on each side of the interface, and the same atoms of each slab alone, for up to three pairs of endings. The values are those of the pair with the highest work of separation less the cost of its two cuts, which is the potential's less what the bare slabs gain in DFT.", "check_against_measurements": {"summary": "The works were compared with published values for 30 pairs. The 6 pairs of solid elements, whose values rest on estimated surface energies, were 0.27 J/m² off (root mean square), but the 24 of a metal on a carbide, nitride or boride, mostly measured as liquid drops and then raised by 28% (the median by which the solid metals' calculated surface energies exceed their liquids' measured surface tensions), were 1.3 J/m² too high on average, and their differences hardly beat predicting none (1.15 against 1.26 J/m²). The work functions of 41 faces, nearly all of elements, were 0.31 eV off, and 0.11 eV too low on average. Works between other compounds, and the distance, are unchecked. About a fifth of the library was added after this comparison: most of its magnets, ordered alloys and semimetals, every crystal of over 24 atoms, and those with Pr, Nd or a noble gas.", "properties": {"work of separation": {"bar": "missed, with an error in a change of 1.18 J/m², against a bar of 0.45 and 1.44 for predicting no change", "least_change_taken_as_resolved": "1.45 J/m²"}, "contact potential": {"bar": "missed, with an error in a change of 0.41 eV, against a bar of 0.30 and 0.82 for predicting no change", "least_change_taken_as_resolved": "0.45 eV"}}}, "warnings": ["Nothing tests how far the two crystals would react in time, or whether this interface could be grown. Other faces, endings or oxygen contents can give very different values."], "substrate": {"formula": "LiGa", "space_group": "Fd-3m", "lattice_lengths_A": [6.139, 6.139, 6.139], "face": "(111)", "cells_in_the_ending": 1, "outer_planes_before_relaxing": "Li, Ga at 0.9 Å, Ga at 1.8 Å, Li at 2.7 Å", "on_the_relaxed_bare_face": "each element's outermost atom lies at a depth of 0.0 Å for Li and 1.1 Å for Ga", "bare_work_function_eV": 3.13}, "film": {"formula": "ScAl3", "space_group": "Pm-3m", "lattice_lengths_A": [4.079, 4.079, 4.079], "face": "(111)", "cells_in_the_ending": 1, "outer_planes_before_relaxing": "ScAl₃, ScAl₃ at 2.4 Å", "on_the_relaxed_bare_face": "each element's outermost atom lies at a depth of 0.0 Å for Al and 0.2 Å for Sc", "note": "The lattice lengths are the unstrained crystal's, and the bare levels the strained film's.", "bare_work_function_eV": 4.38}, "fit": "4 cells of ScAl₃(111) on 7 of LiGa(111), with [01-1] along [2-31], in 114.2 Å² and 192 atoms; the film is strained by −0.5% and −0.5% in the plane and +0.5% along its normal", "values": {"work_of_separation_J_per_m2": 1.17, "shortest_distance_across_A": 2.49, "contact_potential_eV": 1.25}, "standard_errors": {}, "definitions": {"work_of_separation_J_per_m2": "The energy to part the interface into two relaxed slabs, with the film still strained.", "shortest_distance_across_A": "The shortest distance between an atom of the substrate and one of the film.", "contact_potential_eV": "The film's work function less the substrate's, on the bare faces that join."}, "search": ["the learned potential PET-MAD, with D3's dispersion, relaxed 32 placings, and has a work of separation of 1.30 J/m² for this one", "LiGa ends, before relaxing and in one cell of its face, in Li, Ga at 0.9 Å, Ga at 1.8 Å, Li at 2.7 Å", "ScAl₃ ends, before relaxing and in one cell of its face, in ScAl₃, ScAl₃ at 2.4 Å"], "other_endings": [], "bonding": "shortest distance across 2.49 Å (Al–Li, the film's atom first); contacts within 1.17 times their covalent radii and 0.7 Å of both atoms' shortest: Al–Li 7.9 per nm² at 2.49–2.72 Å, Sc–Li 3.5 per nm² at 2.74–3.16 Å, Al–Ga 1.8 per nm² at 2.80–2.84 Å, Sc–Ga 3.5 per nm² at 2.96–3.36 Å", "structure": {"cell_A": [[-2.17, 11.278, 0.0], [-8.682, -7.519, 0.0], [0.0, 0.0, 38.4]], "symbols": "Li Ga Ga Li Li Ga Ga Li Li Ga Ga Li Li Ga Ga Li Li Ga Ga Li Li Ga Ga Li Li Ga Ga Li Li Ga Ga Li Li Ga Ga Li Li Ga Ga Li Li Ga Ga Li Li Ga Ga Li Li Ga Ga Li Li Ga Ga Li Li Ga Ga Li Li Ga Ga Li Li Ga Ga Li Li Ga Ga Li Li Ga Ga Li Li Ga Ga Li Li Ga Ga Li Li Ga Ga Li Li Ga Ga Li Li Ga Ga Li Li Ga Ga Li Li Ga Ga Li Li Ga Ga Li Li Ga Ga Li Sc Al Al Al Sc Al Al Al Sc Al Al Al Sc Al Al Al Sc Al Al Al Sc Al Al Al Sc Al Al Al Sc Al Al Al Sc Al Al Al Sc Al Al Al Sc Al Al Al Sc Al Al Al Sc Al Al Al Sc Al Al Al Sc Al Al Al Sc Al Al Al Sc Al Al Al Sc Al Al Al Sc Al Al Al Sc Al Al Al", "substrate_atoms": 112, "positions_from_the_learned_potential_A": [[-6.51, -3.76, 6.75], [-4.34, -2.51, 7.79], [-6.51, -1.26, 8.51], [-6.51, -3.76, 9.48], [-4.35, -2.51, 10.44], [-6.51, -1.26, 11.32], [-6.51, -3.76, 12.2], [-4.34, -2.51, 13.09], [-6.51, -1.25, 13.97], [-6.51, -3.76, 14.86], [-4.34, -2.51, 15.8], [-6.56, -1.22, 16.67], [-6.54, -3.74, 17.46], [-4.31, -2.58, 18.59], [-6.36, -1.29, 19.38], [-4.3, 0.18, 19.82], [-8.68, 0.0, 6.75], [-6.51, 1.25, 7.79], [-8.68, 2.5, 8.51], [-8.68, -0.0, 9.48], [-6.52, 1.25, 10.44], [-8.68, 2.5, 11.32], [-8.68, 0.0, 12.2], [-6.51, 1.25, 13.09], [-8.68, 2.51, 13.97], [-8.68, 0.0, 14.86], [-6.52, 1.26, 15.75], [-8.65, 2.55, 16.73], [-8.75, 0.07, 17.42], [-6.51, 1.25, 18.42], [-8.82, 2.39, 19.48], [-6.75, 3.63, 19.83], [-4.34, 0.0, 6.75], [-2.17, 1.25, 7.79], [-4.34, 2.5, 8.51], [-4.34, -0.0, 9.48], [-2.18, 1.25, 10.44], [-4.34, 2.5, 11.32], [-4.34, 0.0, 12.2], [-2.17, 1.25, 13.09], [-4.34, 2.51, 13.97], [-4.34, 0.0, 14.86], [-2.19, 1.24, 15.76], [-4.33, 2.46, 16.72], [-4.36, -0.08, 17.41], [-2.21, 1.27, 18.47], [-4.38, 2.61, 19.47], [-2.04, 3.86, 19.99], [-6.51, 3.76, 6.75], [-4.34, 5.01, 7.79], [-6.51, 6.26, 8.51], [-6.51, 3.76, 9.48], [-4.35, 5.01, 10.44], [-6.51, 6.26, 11.32], [-6.51, 3.76, 12.2], [-4.34, 5.01, 13.09], [-6.51, 6.27, 13.97], [-6.51, 3.76, 14.86], [-4.34, 5.0, 15.8], [-6.5, 6.28, 16.72], [-6.43, 3.81, 17.42], [-4.29, 5.03, 18.59], [-6.49, 6.14, 19.48], [-4.34, 7.48, 20.05], [-0.0, 0.0, 6.75], [-8.68, 5.01, 7.79], [-8.68, -5.02, 8.51], [-0.0, -0.0, 9.48], [-8.69, 5.01, 10.44], [-8.68, -5.01, 11.32], [0.0, 0.0, 12.2], [-8.68, 5.01, 13.09], [-8.68, -5.01, 13.97], [0.0, 0.0, 14.86], [-8.66, 5.0, 15.76], [-8.68, -5.02, 16.57], [-0.03, 0.02, 17.45], [-8.71, 4.97, 18.48], [-8.72, -4.98, 19.19], [-6.6, -3.92, 19.95], [-2.17, 3.76, 6.75], [-8.68, -2.51, 7.79], [-2.17, 6.26, 8.51], [-2.17, 3.76, 9.48], [-8.69, -2.51, 10.44], [-2.17, 6.26, 11.32], [-2.17, 3.76, 12.2], [-8.68, -2.51, 13.09], [-2.17, 6.27, 13.97], [-2.17, 3.76, 14.86], [-8.68, -2.48, 15.75], [-2.18, 6.26, 16.72], [-2.13, 3.74, 17.45], [-8.65, -2.48, 18.45], [-2.08, 6.34, 19.46], [-8.44, -0.14, 19.83], [-4.34, 7.52, 6.75], [-2.17, 8.77, 7.79], [-2.17, -1.26, 8.51], [-4.34, 7.52, 9.48], [-2.18, 8.77, 10.44], [-2.17, -1.26, 11.32], [-4.34, 7.52, 12.2], [-2.17, 8.77, 13.09], [-2.17, -1.25, 13.97], [-4.34, 7.52, 14.86], [-2.17, 8.78, 15.8], [-2.17, -1.28, 16.74], [-4.33, 7.5, 17.5], [-2.24, 8.78, 18.59], [-2.24, -1.24, 19.51], [-0.11, 0.17, 19.92], [-0.99, -0.79, 31.56], [-6.98, 3.9, 31.65], [-7.49, -6.45, 31.65], [-9.13, 2.05, 31.65], [-9.67, 0.46, 29.18], [-10.21, 3.28, 29.24], [-7.51, 2.35, 29.24], [-3.71, 8.91, 29.24], [-8.59, 3.59, 26.86], [-2.62, -1.11, 26.86], [-2.07, 9.23, 26.86], [-0.45, 0.77, 26.86], [-1.01, -0.8, 24.53], [-6.96, 3.9, 24.47], [-7.5, -6.42, 24.51], [-9.12, 2.04, 24.49], [-9.72, 0.5, 22.15], [-10.15, 3.33, 22.25], [-7.54, 2.37, 22.02], [-3.73, 8.94, 22.15], [-6.42, 1.09, 31.56], [-1.55, 2.02, 31.65], [-4.23, 2.95, 31.65], [-3.7, 0.17, 31.65], [-4.25, -1.42, 29.18], [-4.78, 1.4, 29.24], [-2.08, 0.47, 29.24], [-6.96, -0.49, 29.24], [-3.16, 1.71, 26.86], [-8.04, 0.77, 26.86], [-5.33, -0.17, 26.86], [-5.87, 2.65, 26.86], [-6.42, 1.09, 24.46], [-1.52, 2.02, 24.53], [-4.26, 2.97, 24.5], [-3.71, 0.15, 24.47], [-4.25, -1.45, 22.09], [-4.75, 1.43, 22.06], [-2.09, 0.46, 22.01], [-6.96, -0.53, 21.99], [-2.08, 4.84, 31.56], [-5.9, -1.74, 31.65], [-8.57, -0.81, 31.65], [-8.04, -3.59, 31.65], [-8.59, -5.18, 29.18], [-9.12, -2.36, 29.24], [-6.42, -3.29, 29.24], [-2.62, 3.27, 29.24], [-7.5, -2.05, 26.86], [-3.7, 4.53, 26.86], [-0.99, 3.59, 26.86], [-1.53, 6.41, 26.86], [-2.07, 4.87, 24.53], [-5.87, -1.72, 24.5], [-8.58, -0.79, 24.48], [-8.05, -3.61, 24.53], [-8.6, -5.16, 22.17], [-9.1, -2.33, 22.05], [-6.47, -3.26, 22.36], [-2.63, 3.17, 22.33], [-5.34, -4.55, 31.56], [-2.64, 7.66, 31.65], [-3.15, -2.69, 31.65], [-4.78, 5.81, 31.65], [-5.33, 4.22, 29.18], [-5.87, 7.04, 29.24], [-3.17, 6.11, 29.24], [-8.05, 5.15, 29.24], [-4.25, 7.35, 26.86], [-6.96, -4.87, 26.86], [-6.42, 5.47, 26.86], [-4.79, -2.99, 26.86], [-5.31, -4.57, 24.56], [-2.63, 7.67, 24.5], [-3.17, -2.67, 24.5], [-4.78, 5.78, 24.49], [-5.29, 4.23, 22.12], [-5.9, 7.02, 22.14], [-3.13, 6.1, 22.08], [-8.03, 5.18, 22.02]], "relaxed_positions_A": [[-6.51, -3.76, 6.75], [-4.34, -2.51, 7.79], [-6.51, -1.26, 8.51], [-6.51, -3.76, 9.48], [-4.35, -2.51, 10.44], [-6.51, -1.26, 11.32], [-6.51, -3.76, 12.2], [-4.34, -2.51, 13.09], [-6.51, -1.25, 13.97], [-6.51, -3.76, 14.86], [-4.34, -2.5, 15.8], [-6.55, -1.22, 16.7], [-6.52, -3.75, 17.49], [-4.31, -2.57, 18.63], [-6.36, -1.28, 19.42], [-4.3, 0.17, 19.86], [-8.68, 0.0, 6.75], [-6.51, 1.25, 7.79], [-8.68, 2.5, 8.51], [-8.68, -0.0, 9.48], [-6.52, 1.25, 10.44], [-8.68, 2.5, 11.32], [-8.68, 0.0, 12.2], [-6.51, 1.25, 13.09], [-8.68, 2.51, 13.97], [-8.68, 0.0, 14.86], [-6.51, 1.26, 15.76], [-8.65, 2.53, 16.76], [-8.75, 0.06, 17.45], [-6.51, 1.25, 18.43], [-8.79, 2.4, 19.52], [-6.72, 3.65, 19.87], [-4.34, 0.0, 6.75], [-2.17, 1.25, 7.79], [-4.34, 2.5, 8.51], [-4.34, -0.0, 9.48], [-2.18, 1.25, 10.44], [-4.34, 2.5, 11.32], [-4.34, 0.0, 12.2], [-2.17, 1.25, 13.09], [-4.34, 2.51, 13.97], [-4.34, 0.0, 14.86], [-2.19, 1.25, 15.78], [-4.33, 2.47, 16.75], [-4.35, -0.07, 17.44], [-2.21, 1.28, 18.52], [-4.38, 2.61, 19.52], [-2.04, 3.85, 20.02], [-6.51, 3.76, 6.75], [-4.34, 5.01, 7.79], [-6.51, 6.26, 8.51], [-6.51, 3.76, 9.48], [-4.35, 5.01, 10.44], [-6.51, 6.26, 11.32], [-6.51, 3.76, 12.2], [-4.34, 5.01, 13.09], [-6.51, 6.27, 13.97], [-6.51, 3.76, 14.86], [-4.34, 5.01, 15.8], [-6.5, 6.28, 16.75], [-6.44, 3.81, 17.45], [-4.3, 5.02, 18.64], [-6.48, 6.18, 19.53], [-4.32, 7.48, 20.11], [-0.0, 0.0, 6.75], [-8.68, 5.01, 7.79], [-8.68, -5.02, 8.51], [-0.0, -0.0, 9.48], [-8.69, 5.01, 10.44], [-8.68, -5.01, 11.32], [0.0, 0.0, 12.2], [-8.68, 5.01, 13.09], [-8.68, -5.01, 13.97], [0.0, 0.0, 14.86], [-8.66, 5.0, 15.78], [-8.67, -5.01, 16.6], [-0.02, 0.01, 17.48], [-8.7, 4.97, 18.54], [-8.72, -4.99, 19.26], [-6.58, -3.91, 19.98], [-2.17, 3.76, 6.75], [-8.68, -2.51, 7.79], [-2.17, 6.26, 8.51], [-2.17, 3.76, 9.48], [-8.69, -2.51, 10.44], [-2.17, 6.26, 11.32], [-2.17, 3.76, 12.2], [-8.68, -2.51, 13.09], [-2.17, 6.27, 13.97], [-2.17, 3.76, 14.86], [-8.67, -2.48, 15.77], [-2.18, 6.26, 16.74], [-2.15, 3.75, 17.5], [-8.64, -2.49, 18.48], [-2.09, 6.34, 19.5], [-8.45, -0.13, 19.86], [-4.34, 7.52, 6.75], [-2.17, 8.77, 7.79], [-2.17, -1.26, 8.51], [-4.34, 7.52, 9.48], [-2.18, 8.77, 10.44], [-2.17, -1.26, 11.32], [-4.34, 7.52, 12.2], [-2.17, 8.77, 13.09], [-2.17, -1.25, 13.97], [-4.34, 7.52, 14.86], [-2.17, 8.78, 15.8], [-2.17, -1.27, 16.77], [-4.32, 7.5, 17.55], [-2.22, 8.79, 18.64], [-2.22, -1.25, 19.55], [-0.08, 0.16, 19.97], [-1.0, -0.77, 31.65], [-6.99, 3.93, 31.74], [-7.5, -6.42, 31.74], [-9.13, 2.08, 31.74], [-9.68, 0.49, 29.26], [-10.22, 3.31, 29.33], [-7.52, 2.37, 29.33], [-3.72, 8.93, 29.33], [-8.59, 3.62, 26.95], [-2.63, -1.08, 26.95], [-2.08, 9.26, 26.95], [-0.46, 0.8, 26.95], [-1.01, -0.77, 24.59], [-6.97, 3.92, 24.54], [-7.51, -6.41, 24.58], [-9.14, 2.05, 24.56], [-9.73, 0.5, 22.21], [-10.17, 3.34, 22.31], [-7.55, 2.4, 22.08], [-3.71, 8.97, 22.2], [-6.43, 1.11, 31.65], [-1.56, 2.05, 31.74], [-4.24, 2.97, 31.74], [-3.71, 0.2, 31.74], [-4.25, -1.39, 29.26], [-4.79, 1.43, 29.33], [-2.09, 0.49, 29.33], [-6.97, -0.47, 29.33], [-3.17, 1.74, 26.95], [-8.05, 0.8, 26.95], [-5.34, -0.14, 26.95], [-5.88, 2.68, 26.95], [-6.43, 1.11, 24.51], [-1.53, 2.05, 24.6], [-4.26, 2.99, 24.57], [-3.71, 0.17, 24.54], [-4.25, -1.45, 22.15], [-4.74, 1.42, 22.12], [-2.09, 0.49, 22.06], [-6.98, -0.52, 22.04], [-2.09, 4.87, 31.65], [-5.9, -1.71, 31.74], [-8.58, -0.78, 31.74], [-8.05, -3.56, 31.74], [-8.6, -5.15, 29.26], [-9.13, -2.33, 29.33], [-6.43, -3.27, 29.33], [-2.63, 3.29, 29.33], [-7.51, -2.02, 26.95], [-3.71, 4.56, 26.95], [-1.0, 3.62, 26.95], [-1.54, 6.44, 26.95], [-2.08, 4.89, 24.59], [-5.86, -1.7, 24.56], [-8.59, -0.78, 24.55], [-8.05, -3.59, 24.6], [-8.6, -5.14, 22.22], [-9.11, -2.32, 22.12], [-6.47, -3.26, 22.38], [-2.62, 3.22, 22.36], [-5.34, -4.53, 31.65], [-2.65, 7.69, 31.74], [-3.16, -2.66, 31.74], [-4.79, 5.84, 31.74], [-5.34, 4.24, 29.26], [-5.87, 7.07, 29.33], [-3.18, 6.13, 29.33], [-8.06, 5.17, 29.33], [-4.25, 7.38, 26.95], [-6.97, -4.84, 26.95], [-6.42, 5.5, 26.95], [-4.8, -2.96, 26.95], [-5.33, -4.55, 24.61], [-2.63, 7.69, 24.58], [-3.17, -2.65, 24.57], [-4.79, 5.81, 24.57], [-5.28, 4.26, 22.18], [-5.9, 7.03, 22.19], [-3.15, 6.1, 22.14], [-8.05, 5.19, 22.07]], "largest_force_eV_per_A": 0.044}, "run_times": ["structure search with the learned potential PET-MAD and D3 (192 atoms): 160 s on 16 vCPUs (Intel Xeon).", "r²SCAN+rVV10 relaxation of a slab in our DFT code, 3 runs (80 to 192 atoms): 79 to 441 s each on 16 vCPUs (Intel Xeon).", "r²SCAN+rVV10 single point of a slab in our DFT code (192 atoms): 166 s on 60 vCPUs (AMD EPYC).", "r²SCAN+rVV10 single point of a slab in our DFT code, 2 runs (80 to 112 atoms): 102 to 106 s each on 16 vCPUs (AMD EPYC, Intel Xeon)."]}